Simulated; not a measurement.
{"material": "amorphous SiO₂/largely crystalline HfO₂ with an oxide layer of 75% Y and 25% Li", "family": "dipole layers between amorphous silica and largely crystalline hafnia", "design": {"dopant": "Li", "codopant": "Y", "share": 75}, "added_cations_1e14_per_cm2": {"Li": 1.81, "Y": 5.44}, "method": "Learned potentials made this structure. NEP89 quenched the two films, and PET-MAD relaxed them, and then, with every mass set to 25 u, melted the middle of the stack at 5000 K, held it at 3200 K for 4.5 ps, cooled it to 1400 K in 9 ps and then to 100 K, and relaxed it. r²SCAN at 500 eV (PAW, Γ point, dipole correction) then relaxed it for up to 12 steps, towards 0.12 eV/Å. Atoms tagged 0 stayed where the potentials put them, and those tagged 2 moved as one body. The undoped stacks' and crystalline oxides' values were calculated beforehand in the DFT code, with the same PAW files. A threshold shift is the vacuum step of a blank, which is the same stack with a layer of HfO₂, less this stack's.", "check_against_measurements": "This method missed its check: for six elements, differences between mean shifts were 0.32 V off, where 0.25 was allowed and predicting no change gives 0.44. That supports a large change's direction, and not its size. The other quantities are unchecked. No measured shift was compared for Li. Measured with Y alone, in other stacks: −0.14 V for 0.1 nm of its oxide, and −0.22 V for 0.7 nm (Zheng et al., IEEE Transactions on Electron Devices, 2022).", "limits": "There is no silicon channel, gate metal or fixed charge, and the layer was put at the interface by hand. The potentials have no explicit long-range electrostatics. PET-MAD's energies favour large dipoles more than r²SCAN's do, so it probably exaggerates differences between layers. The slab's free faces can set its gap. The melt's height is fixed by an assumed volume for each oxide, which the added thickness mostly repeats.", "note": "This is one small glass. Its step scatters from glass to glass by 0.6 to 1.2 V, depending on the layer, so only the mean of many is a prediction. A state's shares are as the DFT code divides it among the atoms, and another division would give other shares.", "zero_of_the_shifts": "The blank only adds HfO₂ to HfO₂, which should shift nothing, yet its vacuum step lies 0.26 ± 0.05 V from that of the stack with no layer, for an unknown cause. So the zero of these shifts is unsure by about that much, and those from the blank were mostly more negative than the measured ones.", "threshold_shift_of_all_cells_V": {"mean": -0.529, "standard_error": 0.073, "cells": 128, "mean_from_the_stack_with_no_layer": -0.265}, "r2SCAN": {"vacuum_step_hafnia_less_silica_eV": -0.438, "slab_gap_eV": 4.059, "highest_filled_state_shares": {"O": 0.95, "Si": 0.0, "Hf": 0.05, "Y": 0.0, "Li": 0.0}, "lowest_empty_state_shares": {"O": 0.44, "Si": 0.0, "Hf": 0.54, "Y": 0.02, "Li": 0.0}, "threshold_shift_V": -1.106, "largest_force_left_eV_per_angstrom": 0.081, "dopants": {"Li": {"effective_coordination_number": 2.92, "oxygen_bond_angstrom": 1.899, "share_of_its_oxygens_on_Si": 0.71, "share_of_its_oxygens_on_Hf": 0.43}, "Y": {"effective_coordination_number": 5.27, "oxygen_bond_angstrom": 2.271, "share_of_its_oxygens_on_Si": 0.44, "share_of_its_oxygens_on_Hf": 0.76}}, "Si_O_Si_bridges": 41, "oxygens_on_one_Si": 14, "O_O_bonds": 0}, "structure_from_the_learned_potentials": {"cell_angstrom": [10.5, 10.5, 29.0], "elements": "O Si Si Si O O O Si O O O O O O O Si O O Si Si O O Si O O Si O O Si O Si O Si O Si O O O Si O O O O O Si Si O O O Si O O O O Si O O Si O O O O O Si O Si O Si Si Si O O O O O Hf O Hf O O Hf Hf Hf Hf Hf O O O Hf O O O O Hf O Hf O O O O O O O O O O O O O Hf O Hf Hf O Hf Hf O O O O Hf Hf O O O Hf O O Hf O Hf Hf Hf O O O Hf O O O O Hf O O O Y Li O Li O Y O O Y O O Y O O O Y Y", "tags": "111010100110101011000100100011101000011111101111011010101000010100111010111121111111212121222221221212221222122122211111211122211122221122122121111111111111111111", "positions_angstrom": [[1.792, 1.476, 14.218], [7.3, 9.688, 10.48], [9.616, 5.489, 12.564], [6.634, 8.382, 7.592], [5.419, 1.836, 13.059], [3.826, 2.789, 8.907], [8.909, 10.026, 10.551], [9.465, 2.589, 8.36], [0.504, 2.255, 7.896], [8.821, 6.781, 11.964], [2.264, 7.956, 8.492], [0.215, 10.23, 7.854], [6.983, 8.574, 11.633], [9.564, 5.928, 6.173], [6.299, 0.411, 10.899], [0.152, 10.073, 6.218], [0.002, 2.159, 12.427], [5.236, 3.664, 10.97], [8.408, 1.641, 5.923], [4.251, 2.934, 7.368], [5.741, 6.997, 7.594], [4.506, 9.847, 12.602], [5.97, 5.375, 7.515], [7.142, 5.053, 6.451], [6.324, 6.036, 11.32], [5.689, 0.572, 6.185], [8.088, 7.968, 7.049], [10.138, 7.206, 8.483], [9.269, 2.743, 11.551], [9.75, 0.934, 14.746], [5.573, 5.082, 10.287], [8.391, 1.663, 7.558], [3.847, 2.925, 10.502], [6.766, 9.087, 9.034], [2.854, 0.858, 6.231], [1.548, 0.157, 5.559], [4.211, 0.313, 5.515], [0.948, 0.589, 10.065], [1.031, 7.472, 9.318], [8.818, 4.896, 13.85], [4.121, 5.755, 9.848], [0.612, 8.472, 10.595], [2.684, 3.918, 11.082], [4.683, 4.481, 7.068], [0.34, 1.0, 13.565], [0.476, 8.603, 16.044], [0.884, 7.113, 15.59], [9.231, 2.328, 9.962], [3.076, 2.492, 6.306], [6.981, 1.883, 13.671], [1.409, 6.038, 10.082], [6.43, 4.784, 8.951], [0.527, 5.929, 13.183], [9.149, 4.119, 7.964], [7.259, 7.082, 12.148], [2.651, 0.53, 7.841], [6.716, 6.934, 13.67], [9.586, 7.378, 6.95], [9.504, 0.503, 5.525], [8.792, 3.213, 5.524], [6.974, 1.133, 5.335], [3.798, 1.458, 11.143], [6.045, 9.573, 6.68], [5.016, 0.679, 11.911], [5.433, 1.809, 7.222], [8.686, 4.574, 6.47], [7.931, 2.282, 12.38], [0.045, 9.966, 10.891], [2.74, 5.565, 10.835], [1.196, 0.878, 8.475], [9.521, 4.342, 11.435], [10.424, 8.464, 6.052], [6.384, 3.783, 18.683], [1.846, 5.258, 19.549], [6.662, 8.925, 16.403], [10.359, 5.458, 19.333], [10.221, 1.308, 21.85], [2.278, 0.58, 16.236], [9.785, 7.188, 18.472], [8.581, 5.272, 20.143], [6.648, 1.955, 19.246], [10.457, 1.44, 19.255], [0.194, 8.903, 19.154], [7.833, 7.326, 17.071], [6.721, 5.087, 23.239], [8.574, 2.156, 19.92], [4.972, 9.039, 23.603], [4.828, 1.712, 20.066], [4.972, 7.671, 22.133], [4.962, 4.815, 14.505], [3.217, 3.837, 21.653], [6.721, 6.555, 21.844], [10.224, 3.836, 21.656], [10.22, 5.086, 23.242], [3.219, 1.307, 21.848], [7.02, 5.06, 14.89], [4.968, 3.79, 23.603], [1.474, 9.036, 23.605], [0.18, 4.397, 17.678], [10.22, 6.555, 21.848], [8.532, 5.672, 16.213], [1.473, 3.789, 23.615], [1.47, 0.978, 23.665], [8.471, 0.982, 23.664], [0.853, 1.602, 17.458], [8.467, 6.234, 23.662], [6.728, 3.834, 21.656], [4.972, 0.98, 23.657], [1.496, 2.518, 19.977], [4.971, 2.421, 22.132], [6.728, 9.084, 21.65], [4.058, 6.079, 16.014], [1.47, 7.67, 22.13], [1.47, 6.232, 23.663], [8.472, 7.673, 22.131], [4.958, 9.551, 17.55], [6.522, 0.693, 17.759], [6.112, 6.259, 16.283], [3.238, 2.356, 16.275], [3.846, 7.475, 14.508], [10.221, 10.333, 23.236], [3.372, 0.158, 19.993], [3.691, 5.182, 17.796], [7.075, 7.075, 18.792], [3.223, 6.556, 21.848], [6.723, 10.336, 23.235], [10.223, 9.085, 21.649], [1.292, 9.514, 14.966], [6.669, 5.406, 19.795], [3.366, 0.373, 18.027], [1.47, 2.423, 22.139], [8.473, 2.425, 22.137], [3.22, 10.332, 23.235], [8.476, 3.79, 23.614], [1.293, 10.47, 19.882], [1.642, 7.745, 19.989], [3.22, 5.085, 23.24], [6.724, 1.307, 21.845], [3.921, 7.71, 17.433], [4.973, 6.232, 23.665], [8.474, 9.039, 23.606], [3.286, 6.655, 19.17], [3.22, 9.084, 21.648], [4.924, 6.4, 20.177], [9.377, 10.317, 18.568], [3.394, 3.172, 14.373], [3.82, 7.21, 8.448], [4.112, 10.097, 15.758], [4.655, 6.242, 13.198], [2.384, 4.839, 15.349], [0.102, 5.116, 15.487], [3.096, 6.376, 12.158], [0.356, 10.164, 12.502], [1.894, 7.682, 13.52], [9.337, 8.702, 16.143], [1.169, 9.156, 17.411], [5.472, 9.084, 14.358], [7.063, 3.014, 14.827], [4.654, 9.249, 19.523], [7.073, 0.378, 14.315], [2.258, 3.501, 18.081], [8.275, 0.171, 16.211]]}, "structure_after_r2SCAN": {"cell_angstrom": [10.5, 10.5, 29.0], "elements": "O Si Si Si O O O Si O O O O O O O Si O O Si Si O O Si O O Si O O Si O Si O Si O Si O O O Si O O O O O Si Si O O O Si O O O O Si O O Si O O O O O Si O Si O Si Si Si O O O O O Hf O Hf O O Hf Hf Hf Hf Hf O O O Hf O O O O Hf O Hf O O O O O O O O O O O O O Hf O Hf Hf O Hf Hf O O O O Hf Hf O O O Hf O O Hf O Hf Hf Hf O O O Hf O O O O Hf O O O Y Li O Li O Y O O Y O O Y O O O Y Y", "tags": "111010100110101011000100100011101000011111101111011010101000010100111010111121111111212121222221221212221222122122211111211122211122221122122121111111111111111111", "positions_angstrom": [[1.916, 1.493, 14.023], [7.314, 9.706, 10.459], [9.708, 5.51, 12.412], [6.634, 8.382, 7.592], [5.474, 1.828, 13.001], [3.826, 2.789, 8.907], [8.917, 10.027, 10.472], [9.465, 2.589, 8.36], [0.504, 2.255, 7.896], [8.891, 6.798, 11.818], [2.249, 7.992, 8.433], [0.215, 10.23, 7.854], [7.028, 8.607, 11.642], [9.564, 5.928, 6.173], [6.316, 0.434, 10.845], [0.152, 10.073, 6.218], [0.061, 2.271, 12.365], [5.197, 3.721, 10.989], [8.408, 1.641, 5.923], [4.251, 2.934, 7.368], [5.741, 6.997, 7.594], [4.522, 9.829, 12.5], [5.97, 5.375, 7.515], [7.142, 5.053, 6.451], [6.332, 6.104, 11.234], [5.689, 0.572, 6.185], [8.088, 7.968, 7.049], [10.138, 7.206, 8.483], [9.312, 2.795, 11.488], [9.886, 1.026, 14.665], [5.556, 5.112, 10.262], [8.391, 1.663, 7.558], [3.837, 2.94, 10.493], [6.766, 9.087, 9.034], [2.854, 0.858, 6.231], [1.548, 0.157, 5.559], [4.211, 0.313, 5.515], [0.969, 0.608, 10.053], [1.037, 7.508, 9.289], [8.915, 4.888, 13.685], [4.112, 5.742, 9.748], [0.637, 8.507, 10.559], [2.643, 3.919, 11.01], [4.683, 4.481, 7.068], [0.425, 1.076, 13.451], [0.628, 8.612, 15.823], [1.041, 7.108, 15.415], [9.238, 2.295, 9.934], [3.076, 2.492, 6.306], [7.057, 1.865, 13.57], [1.428, 6.083, 10.052], [6.43, 4.784, 8.951], [0.632, 5.93, 13.012], [9.149, 4.119, 7.964], [7.339, 7.085, 12.066], [2.651, 0.53, 7.841], [6.847, 6.881, 13.586], [9.586, 7.378, 6.95], [9.504, 0.503, 5.525], [8.792, 3.213, 5.524], [6.974, 1.133, 5.335], [3.806, 1.482, 11.138], [6.045, 9.573, 6.68], [5.034, 0.679, 11.863], [5.433, 1.809, 7.222], [8.686, 4.574, 6.47], [7.963, 2.333, 12.278], [0.039, 9.99, 10.847], [2.753, 5.555, 10.766], [1.196, 0.878, 8.475], [9.566, 4.38, 11.269], [10.424, 8.464, 6.052], [6.686, 3.836, 18.362], [2.005, 5.27, 19.289], [6.832, 8.913, 16.188], [10.533, 5.482, 19.112], [10.441, 1.411, 21.532], [2.46, 0.547, 15.993], [9.992, 7.222, 18.218], [8.761, 5.369, 19.928], [6.861, 2.009, 18.954], [10.673, 1.502, 18.968], [0.37, 8.962, 18.913], [8.043, 7.344, 16.865], [6.941, 5.19, 22.92], [8.79, 2.229, 19.624], [5.192, 9.142, 23.285], [5.031, 1.848, 19.748], [5.192, 7.774, 21.814], [5.108, 4.788, 14.38], [3.437, 3.94, 21.334], [6.941, 6.658, 21.526], [10.444, 3.94, 21.338], [10.44, 5.189, 22.923], [3.439, 1.411, 21.529], [7.164, 5.009, 14.795], [5.188, 3.893, 23.285], [1.694, 9.139, 23.286], [0.301, 4.38, 17.477], [10.44, 6.659, 21.53], [8.7, 5.646, 16.067], [1.693, 3.892, 23.297], [1.69, 1.082, 23.347], [8.691, 1.085, 23.346], [1.072, 1.63, 17.182], [8.687, 6.337, 23.344], [6.948, 3.938, 21.337], [5.192, 1.083, 23.339], [1.74, 2.552, 19.671], [5.191, 2.524, 21.814], [6.948, 9.187, 21.331], [4.247, 6.063, 15.901], [1.69, 7.774, 21.812], [1.69, 6.335, 23.344], [8.692, 7.776, 21.812], [5.149, 9.548, 17.333], [6.697, 0.731, 17.487], [6.28, 6.24, 16.16], [3.474, 2.299, 16.039], [4.007, 7.426, 14.367], [10.441, 10.436, 22.918], [3.578, 0.268, 19.706], [3.968, 5.142, 17.67], [7.3, 7.178, 18.591], [3.443, 6.66, 21.53], [6.943, 10.439, 22.916], [10.443, 9.188, 21.33], [1.435, 9.493, 14.713], [6.87, 5.455, 19.514], [3.548, 0.357, 17.755], [1.69, 2.526, 21.821], [8.693, 2.528, 21.819], [3.44, 10.435, 22.916], [8.696, 3.894, 23.296], [1.495, 10.522, 19.592], [1.849, 7.803, 19.696], [3.44, 5.188, 22.921], [6.944, 1.41, 21.527], [4.078, 7.7, 17.281], [5.193, 6.336, 23.347], [8.694, 9.142, 23.288], [3.465, 6.631, 18.997], [3.44, 9.187, 21.329], [5.157, 6.455, 19.92], [9.563, 10.374, 18.306], [3.538, 3.176, 14.195], [3.781, 7.186, 8.359], [4.274, 10.034, 15.528], [4.794, 6.189, 13.099], [2.52, 4.776, 15.324], [0.239, 5.099, 15.324], [3.225, 6.319, 12.071], [0.308, 10.246, 12.428], [2.069, 7.666, 13.405], [9.496, 8.712, 15.899], [1.336, 9.21, 17.155], [5.64, 9.028, 14.167], [7.186, 2.958, 14.751], [4.938, 9.403, 19.309], [7.208, 0.338, 14.108], [2.431, 3.547, 17.747], [8.407, 0.185, 16.036]]}, "run_times": ["melt and quench of 2 cells with the learned potential PET-MAD, 64 runs (162 atoms): 1,920 to 5,790 s each on 4 vCPUs (AMD EPYC, Intel Xeon).", "r²SCAN relaxation, 128 runs (162 atoms): 92 to 1,271 s each on 16 vCPUs (AMD EPYC, Intel Xeon).", "HSE06 single point, 4 runs (162 atoms): 438 to 804 s each on 16 vCPUs (AMD EPYC, Intel Xeon)."]}